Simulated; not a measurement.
{"formula": "BeO", "space_group": "P6_3mc", "property": "elastic stiffness", "method": {"name": "r²SCAN, from the stresses under strains of about 1% with the atoms relaxed, at 0 K", "program": "dft", "known_error": "In our tests of r²SCAN on semiconductors and insulators without moments, the bulk modulus was typically 6% from the measured one (167 crystals), and the shear modulus 4%, mostly too high (57)."}, "notes": ["The constants are the independent ones, in Voigt's notation, with x along a and y in the plane of a and b.", "The first three moduli are a polycrystal's, as Hill's means of Reuss's and Voigt's bounds, and they give the sound speeds and the Debye temperature. The hydrostatic bulk modulus is a single crystal's, in the limit of zero pressure. The minimum conductivity is Cahill's estimate of what vibrations alone would carry in the same solid fully disordered, at high temperature, and isn't the crystal's.", "An elastically stable crystal can still have unstable vibrations.", "The remaining notes are on the crystal's structure and ground state.", "The gap in r²SCAN is typically 20 to 30% too narrow, by our tests."], "values": {"bulk_modulus_GPa": 225, "shear_modulus_GPa": 167, "young_modulus_GPa": 402, "poisson_ratio": 0.2, "elastically_stable": true, "elastic_constants_GPa": {"C11": 463, "C12": 126, "C13": 87.6, "C33": 502, "C44": 149}, "density_g_per_cm3": 3.03, "hydrostatic_bulk_modulus_GPa": 225, "bulk_modulus_bounds_GPa": [225, 225], "shear_modulus_bounds_GPa": [166, 168], "universal_anisotropy_index": 0.07, "bulk_over_shear_modulus": 1.35, "young_moduli_along_x_y_z_GPa": [420, 420, 476], "linear_compressibilities_along_x_y_z_per_TPa": [1.48, 1.48, 1.48], "longitudinal_sound_speed_km_per_s": 12.2, "transverse_sound_speed_km_per_s": 7.42, "mean_sound_speed_km_per_s": 8.2, "debye_temperature_K": 1285, "minimum_lattice_thermal_conductivity_W_per_m_K": 4.2}, "measured": ["The measured bulk modulus is 224.4 GPa, from the elastic constants (quoted by Toher et al., arXiv:1611.05714, 2016).", "The measured isotropic shear modulus is 168 GPa, from the elastic constants (quoted by Toher et al., arXiv:1611.05714, 2016).", "The measured isotropic Young's modulus is 386 GPa, fitted for zero porosity, by resonant vibration, on polycrystals (assessed by Munro, NISTIR 6853, 2002).", "The measured isotropic Poisson's ratio is 0.201, from the elastic constants (quoted by Toher et al., arXiv:1611.05714, 2016).", "The measured hardness is 13 GPa, a Vickers hardness (quoted by Zhao et al., arXiv:2305.19991, 2023).", "The measured elastic constants are C₁₁ = 460.6 GPa, C₁₂ = 126.5 GPa, C₁₃ = 88.5 GPa, C₃₃ = 491.6 GPa and C₄₄ = 147.7 GPa, at room temperature, on a single crystal (quoted by Yousefpour and Bhattacharya, arXiv:2612.09144, 2026).", "The measured elastic constant C₆₆ is 167 GPa (quoted by Zhang et al., arXiv:cond-mat/0703333, 2007).", "Crystals usually soften as they warm, so a modulus that is measured at room temperature tends to lie below the true one at 0 K.", "A hardness depends on the load, and on the sample's defects and grain size.", "Measured: C11 460.6 GPa (wurtzite, 298 K, ultrasonic).", "Measured: C11 470 GPa (bromellite).", "Measured: C11 460.6 GPa (wurtzite, single crystal, 298 K, adiabatic).", "Measured: C12 126.5 GPa (single crystal, 300 K).", "Measured: C12 125 GPa (from X-ray data).", "Measured: C12 126.5 GPa (bromellite, single crystal).", "Measured: C13 88.48 GPa (hexagonal, single crystal, 298 K).", "Measured: C13 82 GPa (from X-ray data).", "Measured: C13 88.5 GPa (hexagonal).", "Measured: C33 494 GPa (bromellite, 298 K).", "Measured: C44 147.7 GPa (wurtzite, 298 K, ultrasonic).", "Measured: C44 152 GPa (wurtzite (bromellite)).", "Measured: C44 153 GPa (bromellite).", "Measured: Debye temperature 1173 K.", "Measured: Debye temperature 1261.8 K (wurtzite, 298 K, from elastic constants, Hill average of single-crystal constants, ultrasonic pulse).", "Measured: Debye temperature 1260 K (hexagonal).", "Measured: Poisson's ratio 0.26 (ceramic).", "Measured: Poisson's ratio 0.25 (ceramic, typical value).", "Measured: Poisson's ratio 0.26 (ceramic, 99.5% BeO).", "Measured: Young's modulus 400 GPa (ceramic, hot-pressed).", "Measured: Young's modulus 380 GPa (ceramic, 298 K).", "Measured: Young's modulus 345 GPa (ceramic, 99.5% pure).", "Measured: bulk modulus 212 GPa (bromellite, wurtzite, assuming K' = 4).", "Measured: bulk modulus 220.1 GPa (adiabatic).", "Measured: bulk modulus 224 GPa (polycrystal, 293 K).", "Measured: density 3.008 g/cm³ (α, 99.5% BeO ceramic).", "Measured: density 3 g/cm³ (fiber).", "Measured: density 3.02 g/cm³ (theoretical density).", "Measured: longitudinal speed of sound 12.157 km/s (wurtzite, 298 K, Hill average from single-crystal constants, ultrasonic pulse).", "Measured: longitudinal speed of sound 11636 m/s, or 11.636 km/s (ceramic, 99.5% pure, density 2.86 g/cm3, goniometric acoustic velocity).", "Measured: longitudinal speed of sound 11.44 km/s (ceramic, 99.9% pure, 0.6% porosity).", "Measured: shear modulus 159 GPa (298 K, polycrystal average from single-crystal values).", "Measured: shear modulus 168 GPa (isotropic average of measured elastic constants).", "Measured: shear modulus 161.8 GPa (bromellite, ultrasonic).", "Measured: transverse speed of sound 7.41 km/s (298 K).", "Measured: transverse speed of sound 7.03 km/s (ceramic, Thermalox grade, sample density 2.84 g/cm3).", "Measured: transverse speed of sound 7.35 km/s (ZnO structure, polycrystal)."], "structure": {"cell": {"a": 2.69, "c": 4.37}, "sites": [["Be", "2b", "1/3", "2/3", 0], ["O", "2b", "1/3", "2/3", 0.3777]], "relaxed_in": "r²SCAN", "starting_structure": "a measured one from the Crystallography Open Database"}, "ground_state": {"method": "r²SCAN", "program": "dft", "energy_above_hull_meV_per_atom": 0, "magnetic_order": "none"}, "run_times": {"this_property": ["r²SCAN relaxation in a fixed cell for the elastic constants, 4 runs (4 atoms, 847 k-points): from 3 s (3 steps) to 11 s (4 steps) on 4 vCPUs (Intel Xeon), summing to 29 s."]}}